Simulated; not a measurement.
{"formula": "SrV4O9", "space_group": "P4/n", "property": "electronic permittivity and Born charges", "method": {"name": "HSE06 perturbation theory, with the ions held, on the structure from r²SCAN+U (U = 1 eV on V), in its magnetic order", "program": "dft", "known_error": "In our tests of HSE06 on 15 magnetic insulators, beside four in which it gave no value or didn't finish, the electronic permittivity was typically 6% from the measured one, and no crystal's mean error was much over 10%, except in two compounds of Eu, whose values were 20 and 51% too high."}, "notes": ["The indices and the reflectance, at normal incidence, hold well below the gap and above the vibrations, and the polarisability is by Clausius and Mossotti's relation. A single permittivity is a mean over directions, and the single index and the reflectance follow from the mean electronic permittivity. The principal indices are listed lowest first, and the birefringence is their spread.", "Tensors have x along a and y in the plane of a and b, and a Born tensor is that of the atom at its site's listed position, with a row for each direction of the field. An element's sites are numbered in the structure's order.", "The structure's stability wasn't tested in HSE06.", "The remaining notes are on the crystal's structure and ground state.", "r²SCAN+U can choose the wrong magnetic order, or give one to a crystal that really has none.", "A U can give moments to a compound with one d electron that really has none, as it does the metal SrVO₃, and VO₂, whose ions really pair."], "values": {"electronic_permittivity": 3.52, "refractive_index": 1.88, "principal_refractive_indices": [1.874, 1.879, 1.879], "birefringence": 0.006, "reflectance_below_the_gap": 0.093, "electronic_polarisability_Å3_per_formula_unit": 20.2, "electronic_permittivity_tensor": [[3.53, 0, 0], [0, 3.53, 0], [0, 0, 3.51]], "born_charges_e": [{"site": "Sr", "mean": 2.75, "tensor": [[2.58, 0.03, 0], [-0.03, 2.58, 0], [0, 0, 3.07]]}, {"site": "V", "mean": 3.32, "tensor": [[3.1, 0.12, -0.33], [0.13, 3.7, 0.18], [-0.05, 0.13, 3.17]]}, {"site": "O1", "mean": -2.07, "tensor": [[-2.7, -0.04, 0], [0.04, -2.7, 0], [0, 0, -0.83]]}, {"site": "O2", "mean": -1.42, "tensor": [[-0.97, 0.09, 0.54], [0.1, -0.76, -0.29], [0.38, -0.15, -2.53]]}, {"site": "O3", "mean": -2.07, "tensor": [[-2.26, 0.34, 0.3], [0.32, -2.76, 0.16], [0.18, 0.07, -1.2]]}]}, "structure": {"origin_choice": 2, "cell": {"a": 8.353, "c": 5.32}, "sites": [["Sr", "2c", 0.25, 0.25, 0.3542], ["V", "8g", 0.0374, 0.6588, 0.1208], ["O", "2a", 0.25, 0.75, 0], ["O", "8g", 0.0069, 0.6736, 0.4181], ["O", "8g", 0.042, 0.1426, 0.031]], "relaxed_in": "r²SCAN+U (U = 1 eV on V)", "starting_structure": "a measured one from the Crystallography Open Database"}, "ground_state": {"method": "r²SCAN+U", "program": "dft", "energy_above_hull_meV_per_atom": 17, "magnetic_order": "antiferromagnetic"}, "run_times": {"this_property": ["HSE06 single point (28 atoms, 16 k-points, spin-polarised): 3.2 min on 16 vCPUs (AMD EPYC).", "HSE06 DFPT permittivity and Born charges with their ground state (28 atoms, 16 k-points, spin-polarised): 20 min on 16 vCPUs (AMD EPYC).", "Together these used 6.2 vCPU-hours."]}}